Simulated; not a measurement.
{"formula": "ScNbZn6", "space_group": "P4/mmm", "property": "electric field gradients and quadrupole couplings", "method": {"name": "r²SCAN", "program": "dft", "known_error": "In our tests on 74 crystals, 83 quadrupole couplings of various elements lay typically 10% from the measured ones, and within 25% four times in five, though small ones can be far off."}, "notes": ["The gradients are for atoms at rest. Vzz is the tensor's principal value of largest size. A coupling is the size of eQVzz/h, for the isotope's tabulated quadrupole moment Q (Stone, IAEA, INDC(NDS)-0833, 2021). A site's number counts its element's sites in the structure's order."], "caution": "Some of these results are doubtful; see the notes after them.", "structure": {"cell": {"a": 3.962, "c": 7.936}, "sites": [["Sc", "1a", 0, 0, 0], ["Nb", "1b", 0, 0, 0.5], ["Zn", "1c", 0.5, 0.5, 0], ["Zn", "1d", 0.5, 0.5, 0.5], ["Zn", "4i", 0, 0.5, 0.2578]], "relaxed_in": "r²SCAN", "starting_structure": "a calculated one from the Alexandria database"}, "values": {"sites": {"Sc": {"Vzz_1e21_V_per_m2": 0.6, "asymmetry": 0.0, "isotope": "45Sc", "quadrupole_coupling_size_MHz": 3.17, "highest_NQR_line_MHz": 0.679}, "Nb": {"Vzz_1e21_V_per_m2": -3.1, "asymmetry": 0.0, "Vzz_axis": "along c", "isotope": "93Nb", "quadrupole_coupling_size_MHz": 24.0, "highest_NQR_line_MHz": 4.0}, "Zn1": {"Vzz_1e21_V_per_m2": 1.51, "asymmetry": 0.0, "isotope": "67Zn", "quadrupole_coupling_size_MHz": 4.45, "highest_NQR_line_MHz": 1.33}, "Zn2": {"Vzz_1e21_V_per_m2": 6.7, "asymmetry": 0.0, "isotope": "67Zn", "quadrupole_coupling_size_MHz": 19.8, "highest_NQR_line_MHz": 5.93}, "Zn3": {"Vzz_1e21_V_per_m2": 4.97, "asymmetry": 0.25, "isotope": "67Zn", "quadrupole_coupling_size_MHz": 14.7, "highest_NQR_line_MHz": 4.34}}}, "ground_state": {"method": "r²SCAN", "program": "dft", "energy_above_hull_meV_per_atom": 58, "magnetic_order": "none"}, "notes_on_the_results": {"notes": ["By Löwdin's projections, Nb's d orbitals hold 5.36 electrons, and dxy + dx²−y² − (dxz + dyz)/2 − dz² is −0.10, with z along the axis of Vzz. These counts move charge from anions to cations, so they compare only between sites with like neighbours, and to about 0.03 electron. A positive imbalance makes Vzz more positive, but uneven p orbitals, which aren't counted, often outweigh it.", "At Sc, Zn1, Zn2 and Zn3, a coarser mesh of k-points may change the gradient by up to a quarter, or by 0.04 × 10²¹ V/m² where it is small."]}, "run_times": {"this_property": ["r²SCAN single point with electric field gradients (8 atoms, 3,150 k-points): 14 s on 16 vCPUs (AMD EPYC).", "r²SCAN single point with electric field gradients (8 atoms, 1,536 k-points): 31 s on 4 vCPUs (AMD EPYC).", "r²SCAN single point (8 atoms, 810 k-points): 19 s on 4 vCPUs (AMD EPYC).", "Together these used 7.1 vCPU-minutes."]}}